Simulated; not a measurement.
{"title": "Zn (adatom) + In (top layer) → Zn (top layer) + In (adatom), on InN(11-20), with its path", "sort": "an adatom's exchange into the top layer", "process": "epitaxy on InN from the vapour, or its doping, pretreatment or contamination", "equation": "Zn (adatom) + In (top layer) → Zn (top layer) + In (adatom)", "surface": "InN(11-20): the unreconstructed a-plane. It is clean. Before the step it holds one adatom, in the lowest place that was found outside the top layer. The displaced atom ends wherever the lowest path that was found leaves it, which needn't be its own lowest place.", "series": [{"series": "an adatom's exchange into the top layer, as the dopant changes (its sublattice: cation sites; crystal: InN; face: (11-20); cover: none)", "what_changes": "the dopant", "here": "Zn"}, {"series": "an adatom's exchange into the top layer, as the crystal changes (dopant: Zn; its sublattice: cation sites; face: (11-20); cover: none)", "what_changes": "the crystal", "here": "InN"}, {"series": "an adatom's exchange into the top layer, as the face changes (dopant: Zn; its sublattice: cation sites; crystal: InN; cover: none)", "what_changes": "the face", "here": "(11-20)"}], "method": {"slab": "The slab has 5 atomic layers, and was built at the bulk's r²SCAN+rVV10 lattice constants. Its lowest layer is held, as is the underside's ending of H. The top's reconstruction and cover were chosen, and weren't tested against others. For this record DFT relaxed all but the 32 held atoms of the slab's 97 (In₄₀ZnN₄₀H₁₆), in a periodic cell of 12.25 by 11.41 Å at 90° (1.40 nm²) that is 22.5 Å high.", "dft": "Plane-wave PAW DFT in our DFT code, with a cutoff of 510 eV (around which the plane waves fade out), a 2×2 mesh of k-points shifted from Γ by 0.5 and 0.5 of a step, Gaussian smearing of 0.02 eV and a dipole correction. Structures were converged on r²SCAN+rVV10's own forces, to 0.03 eV/Å unless a doubt says otherwise, by our optimiser, in which a learned potential only chooses the next point. Each energy is then a single point with a search for lower electronic states, magnetic ones included. The values in HSE06-D3(BJ), rev-vdW-DF2 and RPBE are such single points on r²SCAN+rVV10's structures, and not those methods' own minima or saddles. RPBE has no dispersion term, so can put a state that dispersion binds, as it does a large adsorbed molecule, far too high.", "search": "Paths were searched with the potential PET-MAD (PET-MAD-S 1.6, learned from r²SCAN without spin), with D3(BJ) added. It relaxed 32 chains of images to 8 given ends, and found 32 paths, repeats included. 7 of the lowest paths were then tried in DFT. The record gives one that runs downhill from the gas if there is one, and otherwise the lowest, preferring those without side reactions. Each saddle has a negative curvature in DFT, and was followed down on both sides. A lower path, or another reaction altogether, may exist.", "zero_point_terms": "They are harmonic, from the vibrations of 6 atoms at and around the reacting bonds, with all the others held. Each is for r²SCAN+rVV10's own states, and needn't suit a method whose value is between others.", "warnings": "The optimiser's points go through the program's interface for dynamics, which can warn of a trajectory's energy whenever the search jumps to an unrelated structure. A real change of electronic state at a given structure shows against its single point, and is then listed as a doubt."}, "known_errors": ["This sort of step hasn't been checked against measurements. Where 17 of our saddles' energies from the gas were set against experiments, mostly for small molecules on silicon and metals, r²SCAN+rVV10 was off by 0.38 eV on average (70% of their mean size), and too low in 16. On the same structures the error was 0.30 eV (55%) in rev-vdW-DF2, 0.28 eV (51%) in RPBE.", "In 94 random steps of this kind, a second search with two to four times the tries found a path more than 0.1 eV lower, or one with no barrier, in 6, where barriers averaged 1.0 eV. Six slower ones hadn't ended, and neither search can find a mechanism that wasn't among its routes.", "On our structures, mostly of non-metals, VASP's single points repeated 133 of r²SCAN+rVV10's barriers to 0.008 eV on average (1% of their mean size), and 159 reaction energies to 0.012 eV (1%). A finer k-mesh moved such values by under 0.01 eV on average (under 1%), and by 0.17 eV at most.", "Energies are electronic ones, extrapolated to no smearing, with no zero-point, thermal or entropy terms and no spin–orbit coupling. They hold for this slab and coverage, and the slab's size wasn't varied for this case."], "reacting_bonds": {"site_and_mechanism": "the Zn adatom takes a top In atom's place, and pushes it out onto the surface"}, "outcome": "Two saddles were found on the path.", "values": [{"quantity": "barrier", "definition": "The energy of saddle 2 less that of the surface before the step. It's the path's largest rise from a minimum to a later saddle.", "eV": {"r²SCAN+rVV10": 1.21, "HSE06-D3(BJ)": 1.34, "rev-vdW-DF2": 1.2, "RPBE": 1.22}, "agreement": "The slab's 3 methods with dispersion span 0.14 eV, or 12% of r²SCAN+rVV10's value.", "zero_point_term_to_add_eV": {"r²SCAN+rVV10": -0.02}}, {"quantity": "reverse barrier", "definition": "The energy of saddle 2 less that of the path's end. It's the largest such rise on the way back from the path's end.", "eV": {"r²SCAN+rVV10": 1.64, "HSE06-D3(BJ)": 1.75, "rev-vdW-DF2": 1.66, "RPBE": 1.67}, "agreement": "The slab's 3 methods with dispersion span 0.11 eV, or 7% of r²SCAN+rVV10's value.", "zero_point_term_to_add_eV": {"r²SCAN+rVV10": -0.02}}, {"quantity": "reaction energy", "definition": "The energy of the path's end less that of the surface before the step. It's negative where the step releases energy. The product is the minimum in which this path ends, and may not be the lowest.", "eV": {"r²SCAN+rVV10": -0.43, "HSE06-D3(BJ)": -0.41, "rev-vdW-DF2": -0.46, "RPBE": -0.45}, "agreement": "The slab's 3 methods with dispersion agree on the sign, and span 0.05 eV, or 12% of r²SCAN+rVV10's value. RPBE, without dispersion, has the same sign as r²SCAN+rVV10.", "zero_point_term_to_add_eV": {"r²SCAN+rVV10": 0.0}}], "rate_constants": {"about": "log₁₀ of rates in s⁻¹ over one saddle at one site, by harmonic transition-state theory. Each takes its method's energies, and r²SCAN+rVV10's quantum vibrations of the atoms that the zero-point terms cover, with those under 50 cm⁻¹ raised to that. The spread is that of the methods with dispersion. It isn't the whole error, since tunnelling, other paths, anharmonic motion and the other atoms' entropy are left out. None is given where a barrier is too low for the theory, or from a molecule that the method binds by under 3kT. They haven't been checked against measurements, and aren't rates of growth or etching.", "tables": [{"of": "From the surface before the step over saddle 2.", "rates": [{"celsius": 400, "log10_per_second": {"r²SCAN+rVV10": 3.6, "HSE06-D3(BJ)": 2.7, "rev-vdW-DF2": 3.7, "RPBE": 3.5}, "spread_in_decades": 1.0}, {"celsius": 550, "log10_per_second": {"r²SCAN+rVV10": 5.3, "HSE06-D3(BJ)": 4.5, "rev-vdW-DF2": 5.3, "RPBE": 5.2}, "spread_in_decades": 0.8}, {"celsius": 700, "log10_per_second": {"r²SCAN+rVV10": 6.4, "HSE06-D3(BJ)": 5.7, "rev-vdW-DF2": 6.5, "RPBE": 6.4}, "spread_in_decades": 0.8}]}, {"of": "Backwards from the path's end over saddle 2.", "rates": [{"celsius": 400, "log10_per_second": {"r²SCAN+rVV10": 0.2, "HSE06-D3(BJ)": -0.6, "rev-vdW-DF2": 0.1, "RPBE": -0.1}, "spread_in_decades": 0.8}, {"celsius": 550, "log10_per_second": {"r²SCAN+rVV10": 2.4, "HSE06-D3(BJ)": 1.8, "rev-vdW-DF2": 2.3, "RPBE": 2.2}, "spread_in_decades": 0.6}, {"celsius": 700, "log10_per_second": {"r²SCAN+rVV10": 4.0, "HSE06-D3(BJ)": 3.4, "rev-vdW-DF2": 3.9, "RPBE": 3.8}, "spread_in_decades": 0.6}]}]}, "states": {"about": "All of these are r²SCAN+rVV10's, unless a key names another method. An atom's number is its place in the cell, and a bonded neighbour is any atom within about 1.3 times the sum of the covalent radii, which at a saddle can be a mere contact. Energies count from the surface before the step, with any arriving gas far away. An imaginary wavenumber is from DFT's curvature along a direction that the optimiser's model gave, so its size is a lower limit. A slab's gap and edges are those of the whole thin slab at its k-points, surface states and underside included, so they aren't the material's own. Those points omit Γ, so they can overstate even the slab's gap, and serve only to compare states. The dipole is the whole cell's, and is positive where its positive end is on top.", "in_order": [{"state": "the surface before the step", "is": "a minimum", "energy_eV": 0.0, "bonded_neighbours_Å": {"Zn97": "N12 1.94, In14 2.59, In30 3.02", "In14": "N16 2.11, N11 2.12, N28 2.28, Zn97 2.59"}, "bader_charges_e": {"Zn97": 0.34, "In14": 1.27}, "gap_eV": {"r²SCAN+rVV10": 1.13, "HSE06-D3(BJ)": 1.62}, "band_edges_from_the_vacuum_eV": {"r²SCAN+rVV10": {"highest_filled": -5.04, "lowest_empty": -3.9}, "HSE06-D3(BJ)": {"highest_filled": -5.2, "lowest_empty": -3.59}}, "dipole_e_Å": 0.51}, {"state": "the path's start", "is": "a minimum", "energy_eV": 0.0}, {"state": "saddle 1", "is": "a saddle", "energy_eV": 0.67, "imaginary_wavenumber_per_cm": 102, "bonded_neighbours_Å": {"Zn97": "In14 2.61, In26 3.18, In10 3.20", "In14": "N16 2.08, N11 2.12, N28 2.25, Zn97 2.61"}, "bader_charges_e": {"Zn97": 0.32, "In14": 1.29}, "gap_eV": {"r²SCAN+rVV10": 1.06, "HSE06-D3(BJ)": 1.49}, "dipole_e_Å": 0.48, "other_bonds_since_the_reactants": "In26–Zn97 formed, and N12–Zn97 parted"}, {"state": "intermediate 1", "is": "a minimum", "energy_eV": 0.22, "other_bonds_since_the_reactants": "N8–Zn97, In9–Zn97 and In26–Zn97 formed, and N12–Zn97 and In30–Zn97 parted"}, {"state": "saddle 2", "is": "a saddle", "energy_eV": 1.21, "imaginary_wavenumber_per_cm": 65, "bonded_neighbours_Å": {"Zn97": "N8 2.00, N28 2.03, In14 2.44", "In14": "N16 2.07, N11 2.29, Zn97 2.44"}, "bader_charges_e": {"Zn97": 0.8, "In14": 0.83}, "gap_eV": {"r²SCAN+rVV10": 0.91, "HSE06-D3(BJ)": 1.31}, "dipole_e_Å": 0.48, "other_bonds_since_the_reactants": "N8–Zn97 and N28–Zn97 formed, and N12–Zn97 and In14–N28 parted"}, {"state": "the path's end", "is": "a minimum", "energy_eV": -0.43, "bonded_neighbours_Å": {"Zn97": "N11 1.91, N28 1.96, N16 2.00", "In14": "N16 2.12, In2 3.08, In18 3.31"}, "bader_charges_e": {"Zn97": 1.01, "In14": 0.65}, "gap_eV": {"r²SCAN+rVV10": 1.38, "HSE06-D3(BJ)": 2.03}, "dipole_e_Å": 0.6, "other_bonds_since_the_reactants": "In2–In14, N11–Zn97, N16–Zn97 and N28–Zn97 formed, and N11–In14, N12–Zn97, In14–N28 and In14–Zn97 parted"}]}, "structures": {"about": "Positions in Å of the reacting groups and the atoms that hold them, with the vacuum along +z. The slab is periodic in its plane, so two bonded atoms may be printed a cell apart. The minima and saddles are r²SCAN+rVV10's.", "the path's start": "In2 7.00 11.62 14.32; N8 11.16 5.03 14.53; In10 6.97 5.78 14.29; N11 13.21 7.95 14.57; N12 7.23 7.87 14.58; In14 11.22 8.67 14.67; N16 11.22 10.78 14.54; In18 10.23 11.42 12.79; In26 10.21 5.77 12.77; N28 10.23 7.92 12.76; In30 8.22 8.60 12.68; Zn97 8.86 8.12 15.59", "saddle 1": "In2 7.00 11.60 14.33; N8 11.03 5.13 14.59; In10 6.94 5.78 14.28; N11 13.27 7.95 14.56; N12 7.32 7.81 14.59; In14 11.31 8.73 14.55; N16 11.19 10.80 14.55; In18 10.21 11.44 12.78; In26 10.17 5.77 12.69; N28 10.26 7.92 12.74; In30 8.23 8.59 12.76; Zn97 9.60 7.02 15.56", "saddle 2": "In2 6.97 11.58 14.35; N8 11.18 5.21 14.39; In10 6.96 5.88 14.31; N11 13.03 7.98 14.56; N12 7.16 7.92 14.55; In14 11.42 9.29 15.53; N16 11.31 11.19 14.72; In18 10.25 11.47 12.89; In26 10.10 5.61 12.48; N28 10.14 7.75 12.77; In30 8.19 8.59 12.80; Zn97 10.71 7.14 14.62", "the path's end": "In2 6.95 11.58 14.41; N8 11.19 5.06 14.53; In10 6.98 5.89 14.33; N11 13.22 8.03 14.51; N12 7.21 7.94 14.55; In14 9.52 10.67 15.84; N16 11.15 10.60 14.48; In18 10.18 11.44 12.68; In26 10.19 5.78 12.79; N28 10.24 7.93 12.75; In30 8.21 8.59 12.77; Zn97 11.47 8.66 14.08"}, "run_times": ["relaxations with the learned potential PET-MAD and D3(BJ), 5 runs (97 atoms): 28 to 64 s each on 8 vCPUs (AMD EPYC, Intel Xeon).", "r²SCAN+rVV10 relaxation in our DFT code, with the learned potential PET-MAD choosing the steps, 5 runs (97 atoms): 78 to 174 s each on 16 vCPUs (AMD EPYC, Intel Xeon).", "r²SCAN+rVV10 single point in our DFT code, with a search for lower electronic states, 10 runs (97 atoms): 89 to 392 s each on 16 vCPUs (AMD EPYC, AMD EPYC 9755, Intel Xeon, Intel Xeon 6975P-C).", "search for the step's paths with the learned potential PET-MAD and D3(BJ) (97 atoms): 2,506 s on 16 vCPUs (AMD EPYC).", "r²SCAN+rVV10 search for saddles and their ends in our DFT code, with the learned potential PET-MAD choosing the steps (97 atoms): 2,397 s on 16 vCPUs (Intel Xeon).", "rev-vdW-DF2 single point in our DFT code, with a search for lower electronic states (97 atoms): 143 s on 16 vCPUs (Intel Xeon 6975P-C).", "RPBE single point in our DFT code, with a search for lower electronic states (97 atoms): 89 s on 16 vCPUs (AMD EPYC).", "HSE06-D3(BJ) single point in our DFT code, with a search for lower electronic states (97 atoms): 1,117 s on 16 vCPUs (Intel Xeon).", "rev-vdW-DF2 single points on 3 structures in our DFT code, with a search for lower electronic states (97 atoms): 368 s on 16 vCPUs (Intel Xeon).", "RPBE single points on 3 structures in our DFT code, with a search for lower electronic states (97 atoms): 406 s on 16 vCPUs (Intel Xeon 6975P-C).", "HSE06-D3(BJ) single points on 3 structures in our DFT code, with a search for lower electronic states (97 atoms): 2,730 s on 16 vCPUs (Intel Xeon).", "r²SCAN+rVV10 force constants by finite differences in our DFT code, 4 runs (97 atoms): 434 to 934 s each on 16 vCPUs (AMD EPYC, Intel Xeon, Intel Xeon 6975P-C)."]}